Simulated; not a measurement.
{"formula": "Sc6PdZn3", "space_group": "P2_1/m", "property": "plasma frequency and Fermi velocity", "method": {"name": "r²SCAN", "program": "The DFT code and BoltzTraP2 26.3.1", "known_error": "In our tests on 28 metals, its plasma frequencies missed the measured ones by 13% in the median and were mostly too high, most of all in the magnets Fe and FeSn, at 1.7 and 2.6 times the measured."}, "notes": ["BoltzTraP2 interpolated the bands from 2944 irreducible k-points. The sums over the Fermi surface are at 300 K, without spin–orbit coupling. The plasma frequency is Drude's, unscreened. All electrons are taken to have one mean free path λ, which isn't calculated. Correlations that make electrons heavier are left out.", "These are the figures of the magnetic order that is given, and can change much with that order."], "caution": "The crystal's structure or ground state is in some doubt; see the notes after the results.", "structure": {"cell": {"a": 8.29, "b": 4.759, "c": 10.418, "beta": 108.45}, "sites": [["Sc", "2e", 0.0325, 0.25, 0.4107], ["Sc", "2e", 0.2542, 0.25, 0.0004], ["Sc", "2e", 0.3701, 0.25, 0.3405], ["Sc", "2e", 0.3897, 0.25, 0.6304], ["Sc", "2e", 0.661, 0.25, 0.1837], ["Sc", "2e", 0.8413, 0.25, 0.8304], ["Pd", "2e", 0.5478, 0.25, 0.903], ["Zn", "2e", 0.1012, 0.25, 0.7158], ["Zn", "2e", 0.7282, 0.25, 0.5268], ["Zn", "2e", 0.9776, 0.25, 0.1256]], "relaxed_in": "r²SCAN", "starting_structure": "a calculated one from the Alexandria database"}, "values": {"plasma_frequency_eV": 1.64, "rms_fermi_velocity_1e5_m_per_s": 1.67, "resistivity_times_mean_free_path_1e-16_ohm_m2": 33.5, "lowest_plasma_frequency_eV": 1.43, "highest_plasma_frequency_eV": 1.79, "resistivity_times_mean_free_path_along_best_axis_1e-16_ohm_m2": 28.3, "resistivity_times_mean_free_path_along_worst_axis_1e-16_ohm_m2": 42.7, "spin_polarisation_of_current_percent": -12}, "ground_state": {"method": "r²SCAN", "program": "dft", "energy_above_hull_meV_per_atom": 67, "magnetic_order": "ferromagnetic", "kind_of_order_is_decided_in_this_method": false}, "notes_on_the_results": {"notes": ["The plasma frequency is 1.79 eV along b, 1.68 at 10° from the normal to the bc plane and 1.43 at 10° from c, with a root mean square of 1.64.", "The resistivity times λ is 28.3 × 10⁻¹⁶ Ω m² along b, 32.3 at 13° from the normal to the bc plane and 42.7 at 13° from c, with a harmonic mean of 33.5.", "The mean plasma frequency is 1.09 eV for the majority spin and 1.23 eV for the minority spin, which add in squares. In these sums the two spins have 0.37 and 0.35 states per eV and atom, with root-mean-square velocities of 1.55 and 1.80 × 10⁵ m/s. With one relaxation time, the current's spin polarisation is 12%, in favour of the minority spin.", "The remaining notes are on the crystal's structure and ground state.", "The magnetic order is undecided, since the lowest states are too close to rank with confidence. DFT often gives a metal weak moments that the real one lacks, so this one's may not be real."]}, "run_times": {"this_property": ["r²SCAN single point with band energies, 16 runs (20 atoms, 288 k-points, spin-polarised): from 79 s to 4.4 min (both of those: bands at 490 k-points) on 16 vCPUs, summing to 42 min.", "BoltzTraP2, band interpolation and Boltzmann transport, 5 runs (20 atoms): from 3 s (24 bands, 63 irreducible k-points) to 48 s (27 bands, 2,944 irreducible k-points) on 4 vCPUs (AMD EPYC), summing to 67 s.", "Together these used 11 vCPU-hours."]}}